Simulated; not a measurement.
{"formula": "La2Au3Zn", "space_group": "Fmmm", "property": "optical response and colour of a metal", "method": {"name": "r²SCAN", "program": "dft", "known_error": "In our tests on 21 metals, its reflectance near 633 nm missed the measured one by 4 percentage points in the median, but by 19 to 28 in copper, TiN and AuAl₂, and in an earlier test by 38 in VN."}, "notes": ["The spectrum is that of independent particles, without local fields or spin–orbit coupling. The free electrons' damping isn't calculated, but taken as 0.1 eV. The transitions between bands are smeared by 0.1 eV, and their lifetimes, which would smooth peaks and dips, are left out.", "A reflectance is a flat surface's at normal incidence, and the colour is that of its mirror reflection in daylight. They and ε are means over polarisations. The film is free-standing and has that mean ε, and the sunlight is AM1.5G. The sphere is far smaller than the wavelength, and a value for a range is a mean over photon energy.", "r²SCAN puts the filled d bands of Au too high, so any transitions from them begin too low, in a true metal by some tenths of an eV. r²SCAN misplaces the f levels of La, so the transitions from or to them are unreliable.", "The lowest plasmon is taken as the first energy at which ε₁ rises through zero with an ε₂ under 2, or under 5 if that zero is sharp. The strongest peak of energy loss can lie far higher. Over 8 eV ε₁ often grazes zero, so the plasmon can be many eV wide, and another zero could have counted. Its energy hasn't been tested against measurement."], "values": {"unscreened_plasma_energy_of_free_electrons_eV": 4.33, "least_unscreened_plasma_energy_over_polarisations_eV": 3.95, "polarisation_of_plasmon_and_onset": "along c", "lowest_plasmon_eV": 11.79, "interband_onset_eV": null, "reflectance_percent": {"450 nm": 52, "550 nm": 58, "633 nm": 72, "650 nm": 73}, "permittivity_at_633_nm": {"ε1": -11, "ε2": 8.8}, "interband_ε2": {"0.5 eV": 64, "0.75 eV": 62, "1 eV": 40, "1.25 eV": 29, "1.5 eV": 22, "2 eV": 8.0, "3 eV": 4.6, "5 eV": 6.5}, "plasmonic_quality_−ε1/ε2_at_633_nm": 1.3, "colour_CIELAB": {"L*": 82, "a*": 7, "b*": 9, "C*": 11}, "sunlight_absorbed_by_an_opaque_piece_percent": 33, "daylight_through_a_10_nm_film_percent": 44, "width_of_hyperbolic_range_eV": 0.0, "absorption_of_a_small_sphere_in_water_um2_per_um3": {"400 to 700 nm": 35, "700 to 1350 nm": 4.0}, "mean_interband_ε2_from_800_to_2500_nm": 43}, "structure": {"cell": {"a": 7.584, "b": 9.334, "c": 16.162}, "sites": [["La", "8f", 0.25, 0.25, 0.25], ["La", "8g", 0.2437, 0, 0], ["Au", "8i", 0, 0, 0.1729], ["Au", "16m", 0, 0.2386, 0.4136], ["Zn", "8i", 0, 0, 0.3334]], "relaxed_in": "r²SCAN", "starting_structure": "a calculated one from the Open Quantum Materials Database"}, "ground_state": {"method": "r²SCAN", "program": "dft", "energy_above_hull_meV_per_atom": 0, "magnetic_order": "none"}, "notes_on_the_results": {"notes": ["The free electrons' plasma energy is 4.33 eV (3.9 along a, 4.4 along b and 4.6 along c). The plasmon is given for light polarised along c, where the crystal conducts best. That polarisation's ε₁ first rises through zero at 3.26 eV, but with an ε₂ of 3.7 that is too damped to count as a plasmon. With such a loss a zero counts only if its width is under a fifth of its energy, and this one's width is 0.82 eV. The lowest zero that is sharp, or has little loss, is the plasmon at 11.79 eV.", "Up to 8 eV, the mean ε₂ of the transitions between bands has local peaks of 8.5 at 4.5 eV and 8.1 at 6.0 eV. For light polarised along c, the ε₂ of the transitions between bands is already over 1 at 0.3 eV, the lowest energy that is looked at, so no onset is given. A clear window, in which it stays under 1 just above the plasmon, is looked for only where the plasmon lies under 5 eV.", "At 633 nm, depending on the polarisation, it reflects 68% along a, 74% along b and 74% along c, a contrast of 7 points by the unrounded values.", "Between 0.5 and 5 eV, a small sphere of it in water absorbs with its most prominent peak at 3.04 eV, where its cross-section for each volume is 69 μm² per μm³ and ε is −2.4 + 3.8i for the polarisation that absorbs most. The sphere's plasmon needs ε₁ near −3.5 and a small ε₂.", "From 4.86 eV to 5.98 eV, ε₁ is negative for one polarisation and positive for another, and that is the widest of several such stretches. But to count as hyperbolic it has to be larger in size than ε₂ in both, and no such range is 0.05 eV wide. Within that stretch it comes nearest at 5.71 eV, where ε is −1.5 + 5.4i along a, 1.9 + 7.2i along b and 2.0 + 7.1i along c."]}, "run_times": {"this_property": ["r²SCAN single point with independent-particle optics (12 atoms, 245 k-points, 222 bands, k·p interpolation between the k-points): 4.5 min on 4 vCPUs (AMD EPYC)."]}}